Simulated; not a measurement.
{"step": "CH3CH2OH* → CH2CH2OH* + H*", "covered_by": "cymene*, 1 in the cell, or 0.6 a nm²", "abbreviations": {"cymene": "p-cymene, C10H14"}, "face": "Ru(0001)", "about": "Part of a network of reactions for the thermal atomic layer deposition of Ru on itself. The slab was cut from the crystal at rev-vdW-DF2's lattice (a = 2.711, c = 4.276 Å), and is 6.4 Å thick, with its lowest 50% of atoms held. In rev-vdW-DF2's tests of this slab with Cl, CO and an adatom, a finer k-mesh than the energies' moved an energy of adsorption by up to 0.01 eV (0.5%), a wider cell (where the site was the same) by 0.01 eV (0.6%), and more held layers by 0.07 eV (3.3%), where the percentages are of those energies' mean size.", "method": "Plane-wave PAW DFT in our DFT code. rev-vdW-DF2 made the structures and vibrations, from starts that learned potentials proposed, and r²SCAN+rVV10, optB88-vdW and RPBE are single points on those structures. optB88-vdW is close kin to rev-vdW-DF2, so their agreement shows little. RPBE has no dispersion, so it binds large fragments too weakly, to the slab and to each other. A star marks what is adsorbed. Energies are electronic, with no zero-point energy unless they say so. PET-MAD ran with D3 dispersion. The slab is Ru100, with its lowest 50 atoms held, in a cell of 1.59 nm² by 25 Å, with a dipole correction. Its k-mesh is 2×2 shifted for structures and 3×3 shifted for energies, which are extrapolated from a Gaussian smearing of 0.2 eV. Each energy had a search for lower electronic states. rev-vdW-DF2's also tested for a magnet, and the other methods have spin only where it found one. In a bond or a structure the slab's atoms are marked (s) and the layer's (l), and z is from the slab's highest atom under the layer alone. Atoms count as bonded within 1.22 times the sum of their covalent radii plus 0.1 Å, and hollows of different stacking aren't told apart. Wavenumbers are with the slab held still, so by the reduced mass the stretch of a bond to one of its atoms is too low, by up to about half where that atom is much the lighter. The layer is held still too, so the stretch of a heavy atom's bond to one of its light atoms can be several times too low. The layer's copies are spectators, and whatever the equation names is added to them. Every structure has that same count, which stay whole on the slab but are arranged anew, and its energy is taken against the layer alone, as its own search arranged it, which needn't be the lowest way. What is added can squeeze the spectators into the rest of a small cell, which can cost more than on a wide face at this coverage. Only a metal atom that is added, bare or in a complex, may bond to spectators, and not if one of its ligands is their like. Any other bond to one counts as another species, and so as another step. Whether such a layer would form, or last at a process's temperature, isn't tested here. Each reactant and product is at its lowest found, in a cell of its own with the whole layer.", "the_layer_alone_in_rev-vdW-DF2": {"copies_by_their_bonds": {"C to 1 Ru (×5); H to 1 Ru": 1}}, "search": "The learned potential PET-MAD began 18 scans and 40 guesses with the bonds half made, tried tops in 64 further arrangements of the spectators, and refined the lowest. DFT tried 3 of its lowest paths, and a lower one may exist. Moves between sites, of the spectators too, are taken to be faster than the step.", "known_errors": ["Against 15 barriers of small molecules on Ru, Rh, Ir and NiAl, derived from measurements (three are those of functionals that match molecular beams, one of them RPBE), the mean absolute error was 0.41 eV (46% of the mean size) in rev-vdW-DF2, 0.50 (55%) in r²SCAN+rVV10, 0.35 (39%) in optB88-vdW and 0.16 (18%) in RPBE. On average rev-vdW-DF2 put the 7 from the gas 0.56 eV (77%) too low, the 5 splittings on the surface 0.29 eV (31%) too low and the 3 recombinations 0.28 eV (22%) too high. In rev-vdW-DF2, 29 differences between them of over 0.2 eV (0.87 on average) were 58% off, and 86% had the right sign. So rev-vdW-DF2 missed our pass mark (0.2 eV and 25%, with differences under 50% off and 85% right in sign). RPBE met it. Trends between faces are barely tested. No measured case had a halogen, a precursor or a large ligand, or was on Mo or a silicide.", "That check is of clean faces. Among spectators only two values were checked, water's binding among O on Ru and CO's barrier to burning among O on Rh (with 0.44 of a layer, against the measured 0.5), and the mean absolute error was 0.18 eV (20% of the mean size) in rev-vdW-DF2, 0.33 (37%) in r²SCAN+rVV10, 0.18 (21%) in optB88-vdW and 0.27 (30%) in RPBE. These are too few for a pass.", "A lower arrangement may exist. A fragment that is no step's reactant has seldom had such a start.", "Of 161 random states and tops on covered faces, a search twice as long from another seed found one lower by over 0.1 eV for 29 (18%), by 1.12 eV at most, and only a higher one for 25. It found one for 1 of the 2 that had none.", "In 14 random cases with no spin in the narrower cells, VASP's r²SCAN+rVV10 gave the saddles' heights over their two ends within 0.008 eV of this program's on average (1.0% of their mean size), and 0.04 eV at worst."], "outcome": "The top is a saddle that was converged on DFT's forces, with a negative curvature along its mode. DFT relaxations from its two sides gave the structures before and after it. Those could stop at 0.05 eV/Å, so either may be a shelf and no true minimum.", "top_above_the_reactants_eV": {"covered": {"rev-vdW-DF2": 0.67, "r²SCAN+rVV10": 0.66, "optB88-vdW": 0.77, "RPBE": 0.89, "range": "0.23 eV, 31% of their mean size (0.11 eV without RPBE)"}, "clean": {"rev-vdW-DF2": 0.59, "r²SCAN+rVV10": 0.56, "optB88-vdW": 0.7, "RPBE": 0.87}}, "top_above_the_free_molecule_eV": {"covered": {"rev-vdW-DF2": -0.07, "r²SCAN+rVV10": -0.24, "optB88-vdW": -0.04, "RPBE": 0.98, "range": "1.22 eV, 367% of their mean size (0.20 eV without RPBE)", "signs": "differ, but only by RPBE's"}, "clean": {"rev-vdW-DF2": -0.24, "r²SCAN+rVV10": -0.45, "optB88-vdW": -0.17, "RPBE": 0.84}}, "top_above_the_products_eV": {"covered": {"rev-vdW-DF2": 0.79, "r²SCAN+rVV10": 0.86, "optB88-vdW": 0.78, "RPBE": 0.68, "range": "0.18 eV, 23% of their mean size (0.08 eV without RPBE)"}, "clean": {"rev-vdW-DF2": 0.85, "r²SCAN+rVV10": 0.95, "optB88-vdW": 0.81, "RPBE": 0.74}}, "reaction_energy_eV": {"covered": {"rev-vdW-DF2": -0.11, "r²SCAN+rVV10": -0.2, "optB88-vdW": -0.02, "RPBE": 0.21, "range": "0.41 eV, 304% of their mean size (0.18 eV without RPBE)", "signs": "differ, but only by RPBE's"}, "clean": {"rev-vdW-DF2": -0.26, "r²SCAN+rVV10": -0.38, "optB88-vdW": -0.11, "RPBE": 0.13}}, "rise_of_the_top_from_the_clean_face_eV": {"rev-vdW-DF2": 0.18, "r²SCAN+rVV10": 0.21, "optB88-vdW": 0.13, "RPBE": 0.13, "range": "0.08 eV, 49% of their mean size (0.08 eV without RPBE)", "signs": "agree"}, "rates": {"about": "By transition-state theory, at kT/h over the highest in free energy of the top and the two sides, with no tunnelling, diffusion or count of equivalent paths. Where two fragments meet, a constant is per site, and is to be multiplied by both coverages. The adsorbate's atoms vibrate harmonically on a rigid slab, with imaginary modes and those under 50 cm⁻¹ raised to that, which understates the entropy of what is loosely bound. They leave out the layer's own vibrations and the entropy of its arrangements.", "°C": [200, 300, 400], "forward": {"rev-vdW-DF2_zero_point_change_to_the_top_eV": -0.15, "rev-vdW-DF2_prefactor_over_the_top_at_300_°C_per_s": "8.1e+11", "log10_rate_constant_per_s": {"rev-vdW-DF2": [6.3, 7.3, 8.0], "r²SCAN+rVV10": [6.5, 7.5, 8.2], "optB88-vdW": [5.3, 6.5, 7.4], "RPBE": [4.0, 5.4, 6.4], "range": [2.5, 2.1, 1.8], "range_without_RPBE": [1.2, 1.0, 0.8]}}, "backward": {"rev-vdW-DF2_zero_point_change_to_the_top_eV": -0.01, "rev-vdW-DF2_prefactor_over_the_top_at_300_°C_per_s": "1.0e+13", "log10_rate_constant_per_s": {"rev-vdW-DF2": [4.7, 6.2, 7.2], "r²SCAN+rVV10": [3.9, 5.6, 6.7], "optB88-vdW": [4.7, 6.2, 7.3], "RPBE": [5.8, 7.1, 8.0], "range": [1.9, 1.5, 1.3], "range_without_RPBE": [0.8, 0.6, 0.6]}}, "from_the_gas": {"about": "Of an ideal gas that is trapped at every collision, and then either leaves or takes this step, on 15 sites a nm². It assumes a free way to where the path begins, which may be a ready hole in the layer, so the real chance may be orders of magnitude lower.", "collisions_per_site_and_s_at_10_Pa": [12000.0, 11000.0, 10000.0], "log10_chance_per_collision_if_the_way_in_is_free": {"rev-vdW-DF2": [-2.8, -3.1, -3.2], "r²SCAN+rVV10": [-1.0, -1.5, -1.9], "optB88-vdW": [-3.1, -3.3, -3.3], "RPBE": [-13.9, -12.2, -11.0], "range": [12.9, 10.7, 9.1], "range_without_RPBE": [2.1, 1.8, 1.4]}}}, "in_rev-vdW-DF2": {"apart": {"CH3CH2OH*": "O to 1 Ru", "CH2CH2OH*": "C to 1 Ru; O to 1 Ru", "H*": "H to 3 Ru"}, "along_the_path": {"before": {"eV_against_the_top_on_the_structures_mesh": -0.56, "parting_C1–H3_Å": 1.1, "bonded": "O to 1 Ru"}, "top": {"eV_against_the_top_on_the_structures_mesh": 0.0, "parting_C1–H3_Å": 1.51, "bonded": "C to 1 Ru; H to 1 Ru; O to 1 Ru"}, "after": {"eV_against_the_top_on_the_structures_mesh": -0.79, "parting_C1–H3_Å": 2.88, "bonded": "C to 2 Ru; H to 1 Ru; H to 3 Ru; O to 1 Ru"}}, "at_the_top": {"bonds_to_the_slab_Å": {"C1–Ru(s)": [2.31], "H3–Ru(s)": [1.7], "O8–Ru(s)": [2.26]}, "own_bonds_Å": {"C1–H2": 1.1, "C1–H4": 1.1, "C1–C5": 1.51, "C5–H6": 1.1, "C5–H7": 1.1, "C5–O8": 1.45, "O8–H9": 0.98}, "bader_charge_e": -0.16, "bader_charges_e": {"C1": -0.17, "H2": 0.03, "H3": -0.03, "H4": 0.03, "C5": 0.45, "H6": 0.03, "H7": 0.01, "O8": -1.06, "H9": 0.55}, "work_function_eV": {"the_layer_alone": 4.25, "with_it": 3.89}, "wavenumbers_cm-1": "956i 94 111 123 182 263 342 371 477 524 714 867 902 1018 1029 1131 1195 1288 1341 1376 1423 1723 2895 2920 2940 2962 3474", "to_the_nearest_spectators_Å": ["O8–H(l) 2.48"], "structure_Å": "C1 0.00 0.00 2.31; H2 -0.90 -0.63 2.37; H3 1.11 0.12 1.30; H4 0.76 -0.50 2.93; C5 -0.24 1.39 2.85; H6 0.64 2.04 2.68; H7 -0.45 1.37 3.94; O8 -1.34 2.09 2.21; H9 -2.16 1.58 2.32; Ru(s) 0.03 -0.11 0.01; Ru(s) -1.33 2.26 -0.04; H(l) -0.64 4.45 2.51"}}, "notes": ["Some of the clean face's values are from a cell of another width."], "doubts": ["The barrier to getting through the layer from the gas has no estimate here, and may be what limits this step."], "run_times": ["a search for a fragment's layers with the learned potential PET-MAD (244 atoms): 3,726 s on 16 vCPUs (AMD EPYC).", "anneals by molecular dynamics, and relaxations with a learned potential, and not DFT (124 atoms): 136 s on one shared H100.", "relaxations with a learned potential, and not DFT (124 atoms): 2 s on one shared H100.", "rev-vdW-DF2 relaxation of a slab in our DFT code, 5 runs (124 atoms): 252 to 509 s each on 16 vCPUs (AMD EPYC).", "a run of our DFT code that needed more memory (124 atoms): 637 s on 16 vCPUs (AMD EPYC).", "rev-vdW-DF2 single point on a slab in our DFT code, with a search for lower electronic states (124 atoms): 344 s on 32 vCPUs (AMD EPYC).", "a search for a fragment's poses with the learned potential PET-MAD (109 atoms): 677 s on 16 vCPUs (AMD EPYC).", "a search for a step's saddles with the learned potential PET-MAD, 2 runs (109 to 133 atoms): 1,045 to 1,874 s each on 16 vCPUs (AMD EPYC, Intel Xeon).", "a search for a fragment's poses among spectators with the learned potential PET-MAD (133 atoms): 760 s on 16 vCPUs (AMD EPYC).", "rev-vdW-DF2 search for a saddle and its ends in our DFT code, with the learned potential PET-MAD choosing the steps (133 atoms): 2,778 s on 16 vCPUs (AMD EPYC).", "r²SCAN+rVV10 single point on a slab in our DFT code, with a search for lower electronic states, 2 runs (124 to 133 atoms): 345 to 445 s each on 16 vCPUs (AMD EPYC).", "optB88-vdW single point on a slab in our DFT code, with a search for lower electronic states, 2 runs (124 to 133 atoms): 95 to 138 s each on 16 vCPUs (AMD EPYC).", "RPBE single point on a slab in our DFT code, with a search for lower electronic states, 2 runs (124 to 133 atoms): 77 to 305 s each on 16 vCPUs (AMD EPYC, Intel Xeon).", "rev-vdW-DF2 single point on a slab in our DFT code, with a search for lower electronic states, 2 runs (124 to 133 atoms): 85 to 777 s each on 16 vCPUs (AMD EPYC).", "rev-vdW-DF2 force constants of an adsorbate by finite differences in our DFT code, 2 runs (133 atoms): 1,137 to 1,323 s each on 16 vCPUs (AMD EPYC)."]}